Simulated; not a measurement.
{"formula": "RbHg(OCN)3", "space_group": "Pnma", "property": "Bader charges", "method": {"name": "r²SCAN, with Bader's analysis of the density", "program": "our DFT code", "known_error": "In our tests on over 100 crystals, our DFT code's and VASP's mean charges of an element differed by 0.01 e in the median, and by about 0.3 e at most, in perchlorates, where our DFT code's match a calculation with all the electrons."}, "notes": ["Sites are numbered by element in the order of the structure's list, and are given only where an element's atoms differ by 0.05 e or more.", "A Bader charge is not an oxidation state: in a salt it's usually smaller, and in an alloy it also counts how the atoms share the space.", "Our own script averages the atoms' charges, and gives any maximum of the density on a bond between two like atoms of a non-metal or metalloid to those atoms.", "The values leave out spin–orbit coupling.", "The remaining notes are on the crystal's structure and ground state.", "The gap in r²SCAN is typically 20 to 30% too narrow, by our tests."], "structure": {"cell": {"a": 10.483, "b": 4.094, "c": 17.985}, "sites": [["Rb", "4c", 0.0855, 0.25, 0.1619], ["Hg", "4c", 0.1474, 0.25, 0.5352], ["C", "4c", 0.1277, 0.25, 0.3745], ["C", "4c", 0.1163, 0.25, 0.6962], ["C", "4c", 0.1269, 0.25, 0.9684], ["O", "4c", 0.0362, 0.25, 0.9277], ["O", "4c", 0.0415, 0.25, 0.7457], ["O", "4c", 0.1869, 0.25, 0.3184], ["N", "4c", 0.0617, 0.25, 0.4295], ["N", "4c", 0.1969, 0.25, 0.6487], ["N", "4c", 0.2164, 0.25, 0.0096]], "relaxed_in": "r²SCAN", "starting_structure": "a calculated one from the Materials Cloud three-dimensional crystals database, as copied in the data set Massive Atomic Diversity"}, "values": {"mean_charges_e": {"Rb": 0.91, "Hg": 1.08, "C": 2.03, "O": -1.26, "N": -1.43}, "charges_of_unlike_sites_e": {"C1": 2.04, "C2": 2.05, "C3": 2.0, "N1": -1.4, "N2": -1.43, "N3": -1.47}, "mean_basin_volumes_Å3": {"Rb": 26.1, "Hg": 21.3, "C": 6.7, "O": 20.5, "N": 18.7}}, "ground_state": {"method": "r²SCAN", "program": "our DFT code", "energy_above_hull_meV_per_atom": 188, "magnetic_order": "none"}, "notes_on_the_results": {"notes": ["The basins leave out 4% of the cell, where the density is under 0.001 electrons per bohr³."]}, "run_times": {"this_property": ["Our DFT code, r²SCAN single point with Bader charges (44 atoms, 60 k-points): 25 s on 16 vCPUs (AMD EPYC)."]}}